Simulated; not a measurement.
{"formula": "YAuS2", "space_group": "R-3m", "property": "point defect", "of": {"defect": "F on S's site"}, "method": {"name": "r²SCAN+rVV10 supercell at one k-point, searched from several starting structures in PBEsol, corrected for its size, and set against HSE06's band edges", "program": "VASP 6.6.1, with our DFT code for the band edges and the permittivity, and pydefect 0.10.1 for the correction"}, "notes": ["Charges from +1 to −1 were calculated, in a supercell of 48 atoms whose images lie 11.2 Å apart. There, at one mean-value k-point, away from Γ, VASP relaxed 15 defect structures with PBEsol, and then, with r²SCAN+rVV10, the best at each charge that the defect held. A relaxation stops, often at its first step in the second functional, once it is predicted to gain under 4 meV more in the first or 8 meV in the second, and that gain is counted. One that runs out of steps may have up to 50 meV left. The size correction (after Kumagai and Oba) uses a static permittivity of 9.0 to 10.0 by axis.", "The remaining notes are on the crystal's structure and ground state.", "The gap in r²SCAN+rVV10 is typically 20 to 30% too narrow, by our tests.", "With spin–orbit coupling a gap in r²SCAN+rVV10 is usually too narrow, so it needn't be nearer the real one than the gap without."], "caution": "Some of these results are doubtful; see the notes after them.", "structure": {"cell": {"a": 4.06, "c": 22.081}, "sites": [["Y", "3a", 0, 0, 0], ["Au", "3b", 0, 0, 0.5], ["S", "6c", 0, 0, 0.3968]], "relaxed_in": "r²SCAN+rVV10", "starting_structure": "a calculated one from the Alexandria database"}, "values": {"host_band_gap_eV": 2.76, "stable_charges": null, "transition_levels": [{"charges": "+1/0", "above_valence_band_eV": null, "below_conduction_band_eV": null}, {"charges": "0/-1", "above_valence_band_eV": null, "below_conduction_band_eV": null}], "formation_energy_with_fermi_level_at_valence_band_top_eV": {"+1": 0.72, "0": null, "-1": 4.25}, "formation_energy_with_fermi_level_in_mid_gap_eV": null, "growth_for_these_energies": {"favours_the_defect": "most", "chemical_potentials_from_elements_at_0_K_eV": {"F": -4.23, "S": -0.18}, "in_equilibrium_with": ["the phases into which the crystal would decompose, in its place", "elemental Au", "solid AuS from our own calculations", "solid Y₂S₃ from the Materials Project", "solid YSF from the Materials Project"]}, "unpaired_electrons": {"+1": 0, "0": 1, "-1": 0}}, "ground_state": {"method": "r²SCAN+rVV10", "program": "our DFT code", "energy_above_hull_meV_per_atom": 78, "magnetic_order": "none"}, "notes_on_the_results": {"notes": ["Aligned by the mean electrostatic potential, HSE06's valence-band top lies 0.41 eV below r²SCAN+rVV10's, and its conduction-band bottom 0.28 eV above r²SCAN+rVV10's, whose gap is 2.06 eV with the supercell's settings. These values leave out spin–orbit coupling, which narrows the ground state's gap by 0.18 eV. Unless it is said below, a deep level stays put while those edges move, so its depth changes by that edge's shift.", "The charges' crossing (+1/−1) lies 1.77 eV above the valence-band top.", "At a charge of +1, it has 3 Y at 2.36 to 2.39 Å, where S had 1 Au at 2.28 Å and 3 Y at 2.73 Å (of which 1 Au is now 5.03 Å away), and lies 0.8 Å off the site, and one Au atom has moved 2.6 Å away from the defect's site. At a charge of −1, it has 3 Y at 2.37 to 2.41 Å, where S had 1 Au at 2.28 Å and 3 Y at 2.73 Å (of which 1 Au is now 4.01 Å away), and lies 0.6 Å off the site, and one Au atom has moved 1.6 Å away from the defect's site. At a charge of 0 the defect has the localised electron. 31% of its orbital is on one Au, with 25% in all on two more Au and 8% on one S nearby. The first Au's 3 bonds to S, of 2.38 to 2.64 Å, lengthen by between 0.10 and 1.11 Å. The Au moves 1.61 Å relative to those neighbours.", "These energies put the crystal 78 meV per atom above its competing phases of other formulas, so it is taken as level with them, which narrows the chemical potentials' range or fixes them.", "The following capture's numbers are only for information, and aren't settled, since the energy of one of its two charges isn't. At a charge of 0 the defect can capture a hole from the valence-band top, which frees 1.56 eV. The atoms then rearrange, by 23.9 amu^½ Å in mass-weighted distance, and give 0.82 eV to phonons, so the emission peaks at 0.74 eV. Of that relaxation, 0.16 eV is the correction for the cell's size, mostly for the ions' polarisation beyond it. The motion and its forces are only those within the cell. An atom moves by 1.5 Å or more, so that distance is too long if a like site lies nearer. By the forces that set off that motion, the phonons' mean energy is 17 meV, and so the Huang–Rhys factor is 47. That makes the band 0.28 eV wide at half its height in the cold, and 0.49 eV at 300 K. The two states' parabolas cross 0.17 eV up, which is the classical barrier to capture without light. Any error in HSE06's gap passes into these energies.", "At a charge of 0 the electron is loosely trapped. In our tests such ones came out up to 1.1 eV deeper than in HSE06, so that charge's energy and levels aren't settled. That charge may be the lowest in mid-gap, so the energy there isn't settled.", "These numbers aren't settled, and are only for information. The charges that came out stable are +1, 0 and −1. With the Fermi level at the valence-band top, the formation energy came out at 2.28 eV at a charge of 0. A localised carrier's energy is from an orbital of the distorted cell without it, and moves with its band edge from r²SCAN to HSE06. Counted from the valence-band top, the runs put the level (+1/0) at 1.56 eV and the level (0/−1) at 1.98 eV. In mid-gap the formation energy came out at 2.10 eV.", "F₂ is taken as no richer than at 1000 K and 1 bar, and all else is at 0 K. No growth is in equilibrium with so unstable a crystal. Its own atoms' chemical potentials are on average 0.08 eV higher than those that are used, and one element's may be many times that, which would shift the formation energies, but not the levels.", "Only the nearest neighbours are listed, so longer bonds may be left out. HSE06 often makes so wide a gap too narrow, by a few tenths of an eV or, in the widest, by over 2 eV, so levels may lie further from one edge or both than is given, and one just inside the true gap may be missed. The edges' error also passes into the formation energies of charged states, and of those with a shallow or localised carrier.", "The remaining notes are on the crystal's structure and ground state.", "Another structure of this formula, one built by analogy with a form of YCuS₂, in space group Pnma, lies 37 meV per atom below the crystal."], "on_the_method": {"known_error": "Twenty donors' levels were 0.15 eV from measured ones on average, but the seven deeper than 0.1 eV were 0.4 off and the worst 1.4; formation energies were 0.5 eV off for Schottky and Frenkel pairs, nearly all in halides, and a like calculation of neutral oxygen vacancies was 0.8 eV off."}}, "run_times": {"this_property": ["Our DFT code, r²SCAN single point, 2 runs (4 atoms): 4 s (100 k-points) and 7 s (400 k-points) on 4 vCPUs (AMD EPYC).", "Our DFT code, r²SCAN single point with band energies, 4 runs (4 atoms): from 5 s (100 k-points, bands at 18 k-points) to 7 s (196 k-points, bands at 4 k-points) on 4 vCPUs, summing to 24 s.", "Our DFT code, HSE06 single point with band energies (4 atoms, 100 k-points, bands at 4 k-points): 24 s on 16 vCPUs (Intel Xeon).", "Our DFT code, r²SCAN DFPT Γ-point phonons, permittivity and Born charges with their ground state (4 atoms, 196 k-points, further k-points of its own for the field's response): 47 s on 4 vCPUs (Intel Xeon).", "pydefect, finite-size charge corrections, 18 runs: 1 to 3 s each on 4 vCPUs (AMD EPYC), summing to 38 s.", "Its runs, timed or not, include those on the perfect crystal, and any on an element, but not those behind its hull of competing phases."]}}